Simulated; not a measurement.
{"material": "amorphous SiO₂/largely crystalline HfO₂ with an oxide layer of 75% P and 25% Nd", "family": "dipole layers between amorphous silica and largely crystalline hafnia", "design": {"dopant": "P", "codopant": "Nd", "share": 25}, "added_cations_1e14_per_cm2": {"Nd": 1.81, "P": 5.44}, "method": "Learned potentials made this structure. NEP89 quenched the two films, and PET-MAD relaxed them, and then, with every mass set to 25 u, melted the middle of the stack at 5000 K, held it at 3200 K for 4.5 ps, cooled it to 1400 K in 9 ps and then to 100 K, and relaxed it. r²SCAN in our DFT code at 500 eV (PAW, Γ point, dipole correction) then relaxed it for up to 12 steps, towards 0.12 eV/Å. Atoms tagged 0 stayed where the potentials put them, and those tagged 2 moved as one body. The undoped stacks' and crystalline oxides' values were calculated beforehand in our DFT code, with the same PAW files. A threshold shift is the vacuum step of a blank, which is the same stack with a layer of HfO₂, less this stack's. The learned potential is poor for open 4f shells, so it melted La in place of Nd, and only the DFT relaxation tells the two apart. There Nd is trivalent, with its 4f electrons held in the core, so their levels are left out of the gap. In trials with P alone, no chain of bonds joined the silica to the hafnia in 3 of 16 cells. The shift of such a cell is that of two separate faces with the oxide between them, and not of a bonded gate stack.", "check_against_measurements": "This method missed its check: for six elements, differences between mean shifts were 0.32 V off, where 0.25 was allowed and predicting no change gives 0.44. That supports a large change's direction, and not its size. The other quantities are unchecked. No measured shift was compared for Nd. No measured shift was compared for P.", "limits": "There is no silicon channel, gate metal or fixed charge, and the layer was put at the interface by hand. The potentials have no explicit long-range electrostatics. PET-MAD's energies favour large dipoles more than r²SCAN's do, so it probably exaggerates differences between layers. The slab's free faces can set its gap. The melt's height is fixed by an assumed volume for each oxide, which the added thickness mostly repeats.", "note": "This is one small glass. Its step scatters from glass to glass by 0.6 to 1.2 V, depending on the layer, so only the mean of many is a prediction. A state's shares are as our DFT code divides it among the atoms, and another division would give other shares.", "caution": "Some of these results are doubtful; see the notes after them.", "zero_of_the_shifts": "The blank only adds HfO₂ to HfO₂, which should shift nothing, yet its vacuum step lies 0.26 ± 0.05 V from that of the stack with no layer, for an unknown cause. So the zero of these shifts is unsure by about that much, and those from the blank were mostly more negative than the measured ones.", "threshold_shift_of_all_cells_V": {"mean": -0.706, "standard_error": 0.099, "cells": 126, "mean_from_the_stack_with_no_layer": -0.432}, "r2SCAN": {"vacuum_step_hafnia_less_silica_eV": -0.974, "slab_gap_eV": 4.069, "highest_filled_state_shares": {"O": 0.96, "Si": 0.0, "Hf": 0.04, "Nd": 0.0, "P": 0.0}, "lowest_empty_state_shares": {"O": 0.43, "Si": 0.0, "Hf": 0.57, "Nd": 0.0, "P": 0.0}, "threshold_shift_V": -0.441, "largest_force_left_eV_per_angstrom": 0.105, "dopants": {"Nd": {"effective_coordination_number": 6.53, "oxygen_bond_angstrom": 2.451, "share_of_its_oxygens_on_Si": 0.0, "share_of_its_oxygens_on_Hf": 0.67}, "P": {"effective_coordination_number": 3.91, "oxygen_bond_angstrom": 1.54, "share_of_its_oxygens_on_Si": 0.13, "share_of_its_oxygens_on_Hf": 0.61}}, "Si_O_Si_bridges": 46, "oxygens_on_one_Si": 4, "O_O_bonds": 0}, "structure_from_the_learned_potentials": {"cell_angstrom": [10.5, 10.5, 30.0], "elements": "O O O O O Si Si O Si Si Si O Si Si O O O Si O Si Si O O Si Si Si O O O O O Si O O O O O O O O Si O O O Si O O O O O O O O Si O O O Si Si O Si Si Si O Si O Si O O O O O Hf O O O Hf O Hf O O O O O O O Hf O O O Hf Hf O O O O Hf O O O O O O Hf Hf O Hf O Hf O O Hf O O Hf Hf O O Hf O Hf O Hf O Hf O Hf O O Hf O Hf O O Hf O O O O O O O Hf Hf Nd O O P O O O O O O O O P P P O O O Nd O P O P O O O", "tags": "10101100000011110010110100110001001100111010000101011100101101001011011021122222121211221221222121211111111222211122211221121112221212122121121111111111111111111111111111", "positions_angstrom": [[10.04, 7.421, 10.707], [6.463, 9.793, 5.182], [8.397, 6.004, 12.139], [7.145, 3.904, 5.563], [5.84, 5.177, 12.235], [9.332, 0.782, 8.949], [5.062, 9.721, 6.02], [4.737, 3.018, 6.106], [2.286, 0.317, 6.1], [1.471, 7.931, 7.369], [6.609, 5.971, 8.455], [3.157, 4.156, 7.836], [2.12, 5.676, 11.781], [9.738, 5.9, 11.225], [1.263, 8.131, 8.944], [3.238, 4.938, 12.732], [5.326, 6.929, 8.081], [5.747, 4.28, 6.298], [2.238, 7.193, 12.2], [3.699, 2.698, 7.296], [0.357, 8.721, 10.138], [5.105, 2.506, 11.168], [3.79, 0.089, 5.464], [4.727, 4.95, 13.356], [8.681, 3.822, 6.131], [6.807, 9.943, 8.449], [9.871, 9.938, 9.689], [4.092, 8.72, 11.4], [4.597, 8.189, 5.91], [6.177, 4.528, 7.849], [0.676, 4.201, 8.475], [3.941, 2.093, 10.03], [8.748, 3.639, 7.751], [8.982, 10.395, 5.243], [0.552, 5.258, 11.952], [6.796, 6.013, 10.028], [1.889, 9.407, 6.811], [8.011, 6.479, 7.734], [9.751, 2.19, 9.664], [7.692, 0.72, 8.94], [2.166, 4.251, 9.125], [4.516, 2.015, 8.515], [4.228, 1.279, 13.46], [9.978, 0.842, 7.459], [9.97, 1.032, 5.843], [5.452, 10.163, 7.559], [8.366, 7.775, 5.42], [2.556, 2.93, 10.017], [2.732, 6.909, 7.116], [1.394, 9.376, 11.189], [0.962, 0.732, 5.236], [2.467, 9.394, 13.545], [3.663, 0.692, 10.844], [2.602, 8.746, 12.07], [9.45, 2.54, 5.484], [2.49, 1.681, 6.973], [6.446, 7.765, 11.978], [7.912, 9.303, 5.761], [5.684, 8.994, 11.256], [6.304, 9.128, 9.76], [9.066, 6.73, 6.475], [6.884, 6.245, 11.613], [4.341, 6.862, 6.771], [4.889, 5.607, 5.866], [4.823, 1.08, 11.961], [9.337, 5.275, 5.793], [9.731, 3.692, 9.024], [5.949, 10.431, 12.012], [0.046, 7.358, 6.805], [2.435, 5.461, 10.176], [9.303, 4.825, 10.081], [7.828, 9.237, 7.395], [9.546, 9.424, 23.278], [10.232, 3.303, 18.376], [5.397, 9.34, 17.09], [0.158, 0.674, 22.998], [6.877, 7.673, 24.369], [5.726, 2.423, 24.808], [4.286, 2.422, 23.289], [2.918, 9.415, 24.751], [7.087, 8.967, 20.699], [0.473, 5.924, 24.814], [3.323, 4.763, 18.646], [5.726, 5.927, 24.808], [5.286, 0.381, 19.528], [6.491, 2.341, 20.732], [6.878, 4.174, 24.374], [2.916, 5.918, 24.762], [1.508, 1.62, 20.301], [0.159, 4.172, 23.002], [9.543, 2.424, 23.281], [3.399, 7.822, 20.602], [2.88, 0.672, 22.803], [5.406, 4.172, 22.992], [2.917, 2.414, 24.767], [2.22, 9.384, 19.893], [9.544, 5.924, 23.277], [5.126, 1.691, 15.751], [0.474, 2.421, 24.818], [4.858, 7.599, 19.397], [9.627, 2.49, 21.181], [3.698, 6.683, 16.995], [6.073, 5.457, 16.879], [5.105, 0.701, 17.556], [8.638, 7.829, 20.309], [9.25, 6.0, 20.912], [5.615, 7.485, 17.656], [5.407, 7.67, 22.983], [4.289, 5.92, 23.288], [2.883, 7.66, 22.802], [8.165, 2.427, 24.746], [6.471, 0.208, 21.078], [7.936, 3.718, 19.232], [3.37, 1.333, 18.333], [1.626, 7.669, 24.388], [1.624, 4.169, 24.394], [8.134, 4.174, 22.789], [0.32, 8.31, 16.329], [9.863, 4.167, 20.164], [8.133, 0.678, 22.789], [6.874, 0.674, 24.372], [3.903, 5.9, 21.182], [10.223, 0.738, 20.323], [8.165, 9.424, 24.739], [3.056, 4.191, 20.681], [1.231, 4.64, 20.441], [1.174, 9.581, 15.036], [2.881, 4.161, 22.81], [0.475, 9.421, 24.815], [4.29, 9.42, 23.28], [2.266, 9.912, 16.656], [1.626, 0.67, 24.39], [9.913, 8.081, 18.699], [0.162, 7.674, 22.994], [1.192, 9.019, 18.135], [5.726, 9.424, 24.802], [8.166, 5.927, 24.741], [9.723, 9.436, 21.105], [8.136, 7.671, 22.786], [4.356, 9.544, 21.271], [7.102, 7.281, 15.691], [5.404, 0.674, 22.987], [8.871, 7.842, 16.913], [3.264, 0.705, 20.335], [8.384, 3.511, 16.618], [0.136, 3.88, 15.699], [5.207, 6.028, 14.542], [4.185, 2.239, 14.691], [3.966, 2.44, 21.146], [2.793, 2.415, 15.198], [6.589, 2.128, 18.057], [2.152, 7.032, 18.892], [0.957, 6.168, 14.758], [8.523, 9.802, 16.407], [9.684, 9.901, 14.202], [7.446, 4.84, 14.879], [2.729, 5.964, 17.898], [0.423, 5.375, 15.865], [9.18, 0.271, 15.379], [7.542, 7.452, 18.432], [4.863, 3.536, 14.158], [9.604, 5.911, 16.559], [1.422, 2.18, 17.304], [8.15, 1.033, 19.629], [6.497, 5.856, 15.455], [0.122, 0.759, 15.851], [7.281, 2.355, 19.447], [1.513, 5.335, 17.123], [0.228, 0.216, 18.472], [8.323, 1.504, 15.239]]}, "structure_after_r2SCAN": {"cell_angstrom": [10.5, 10.5, 30.0], "elements": "O O O O O Si Si O Si Si Si O Si Si O O O Si O Si Si O O Si Si Si O O O O O Si O O O O O O O O Si O O O Si O O O O O O O O Si O O O Si Si O Si Si Si O Si O Si O O O O O Hf O O O Hf O Hf O O O O O O O Hf O O O Hf Hf O O O O Hf O O O O O O Hf Hf O Hf O Hf O O Hf O O Hf Hf O O Hf O Hf O Hf O Hf O Hf O O Hf O Hf O O Hf O O O O O O O Hf Hf Nd O O P O O O O O O O O P P P O O O Nd O P O P O O O", "tags": "10101100000011110010110100110001001100111010000101011100101101001011011021122222121211221221222121211111111222211122211221121112221212122121121111111111111111111111111111", "positions_angstrom": [[10.024, 7.409, 10.693], [6.463, 9.793, 5.182], [8.396, 5.995, 12.138], [7.145, 3.904, 5.563], [5.838, 5.148, 12.196], [9.328, 0.781, 8.947], [5.062, 9.721, 6.02], [4.737, 3.018, 6.106], [2.286, 0.317, 6.1], [1.471, 7.931, 7.369], [6.609, 5.971, 8.455], [3.157, 4.156, 7.836], [2.108, 5.654, 11.774], [9.73, 5.887, 11.217], [1.256, 8.123, 8.94], [3.239, 4.935, 12.717], [5.326, 6.929, 8.081], [5.747, 4.28, 6.298], [2.2, 7.175, 12.175], [3.699, 2.698, 7.296], [0.338, 8.709, 10.126], [5.065, 2.459, 11.159], [3.79, 0.089, 5.464], [4.733, 4.927, 13.329], [8.681, 3.822, 6.131], [6.807, 9.943, 8.449], [9.854, 9.925, 9.674], [4.073, 8.654, 11.315], [4.597, 8.189, 5.91], [6.177, 4.528, 7.849], [0.676, 4.201, 8.475], [3.911, 2.063, 10.015], [8.748, 3.639, 7.751], [8.982, 10.395, 5.243], [0.542, 5.23, 11.929], [6.809, 6.009, 10.02], [1.889, 9.407, 6.811], [8.011, 6.479, 7.734], [9.757, 2.186, 9.662], [7.687, 0.73, 8.926], [2.163, 4.237, 9.121], [4.516, 2.015, 8.515], [4.045, 1.303, 13.39], [9.978, 0.842, 7.459], [9.97, 1.032, 5.843], [5.452, 10.163, 7.559], [8.366, 7.775, 5.42], [2.531, 2.902, 9.996], [2.732, 6.909, 7.116], [1.381, 9.362, 11.167], [0.962, 0.732, 5.236], [2.513, 9.375, 13.486], [3.619, 0.647, 10.794], [2.6, 8.713, 12.019], [9.45, 2.54, 5.484], [2.49, 1.681, 6.973], [6.439, 7.747, 11.969], [7.912, 9.303, 5.761], [5.664, 8.966, 11.247], [6.318, 9.137, 9.766], [9.066, 6.73, 6.475], [6.885, 6.229, 11.607], [4.341, 6.862, 6.771], [4.889, 5.607, 5.866], [4.741, 1.043, 11.949], [9.337, 5.275, 5.793], [9.731, 3.687, 9.023], [5.859, 10.391, 12.047], [0.046, 7.358, 6.805], [2.44, 5.44, 10.171], [9.291, 4.818, 10.072], [7.828, 9.237, 7.395], [9.496, 9.46, 23.164], [10.193, 3.247, 18.304], [5.4, 9.317, 16.975], [0.109, 0.71, 22.885], [6.828, 7.709, 24.255], [5.677, 2.459, 24.695], [4.237, 2.458, 23.175], [2.868, 9.451, 24.637], [7.118, 9.057, 20.593], [0.424, 5.96, 24.7], [3.362, 4.757, 18.562], [5.677, 5.963, 24.695], [5.281, 0.397, 19.398], [6.467, 2.387, 20.571], [6.829, 4.21, 24.26], [2.867, 5.954, 24.648], [1.484, 1.622, 20.169], [0.11, 4.208, 22.888], [9.494, 2.46, 23.167], [3.414, 7.843, 20.492], [2.831, 0.708, 22.69], [5.357, 4.208, 22.879], [2.868, 2.45, 24.654], [2.26, 9.391, 19.737], [9.495, 5.96, 23.163], [5.121, 1.598, 15.61], [0.425, 2.457, 24.704], [4.873, 7.62, 19.291], [9.6, 2.527, 21.072], [3.726, 6.649, 16.892], [6.147, 5.422, 16.822], [5.084, 0.68, 17.44], [8.636, 7.868, 20.189], [9.235, 6.04, 20.807], [5.633, 7.475, 17.558], [5.358, 7.706, 22.869], [4.24, 5.956, 23.174], [2.834, 7.696, 22.689], [8.116, 2.463, 24.632], [6.439, 0.262, 20.974], [7.898, 3.759, 19.064], [3.346, 1.342, 18.195], [1.577, 7.705, 24.274], [1.575, 4.205, 24.28], [8.085, 4.21, 22.676], [0.343, 8.276, 16.196], [9.83, 4.196, 20.054], [8.084, 0.714, 22.675], [6.825, 0.71, 24.258], [3.877, 5.923, 21.074], [10.18, 0.779, 20.188], [8.116, 9.46, 24.625], [3.032, 4.211, 20.579], [1.205, 4.634, 20.304], [1.176, 9.58, 14.939], [2.832, 4.197, 22.696], [0.426, 9.457, 24.702], [4.242, 9.456, 23.166], [2.262, 9.929, 16.546], [1.577, 0.706, 24.276], [9.936, 8.078, 18.587], [0.113, 7.71, 22.88], [1.206, 9.016, 18.027], [5.677, 9.46, 24.688], [8.117, 5.963, 24.627], [9.739, 9.469, 20.976], [8.087, 7.707, 22.673], [4.345, 9.584, 21.156], [7.155, 7.242, 15.597], [5.355, 0.71, 22.873], [8.909, 7.817, 16.818], [3.247, 0.73, 20.188], [8.393, 3.514, 16.562], [0.133, 3.796, 15.678], [5.237, 5.996, 14.506], [4.143, 2.234, 14.646], [3.94, 2.456, 21.03], [2.795, 2.484, 15.233], [6.575, 2.144, 17.894], [2.169, 7.018, 18.775], [0.951, 6.054, 14.678], [8.568, 9.787, 16.323], [9.684, 9.956, 14.106], [7.476, 4.794, 14.803], [2.756, 5.938, 17.801], [0.434, 5.291, 15.811], [9.2, 0.291, 15.314], [7.554, 7.482, 18.337], [4.866, 3.502, 14.102], [9.622, 5.85, 16.512], [1.378, 2.126, 17.223], [8.139, 1.085, 19.477], [6.548, 5.816, 15.392], [0.148, 0.765, 15.762], [7.252, 2.391, 19.285], [1.546, 5.281, 17.04], [0.238, 0.206, 18.359], [8.345, 1.529, 15.234]]}, "notes_on_the_results": {"known_limit": "Where our DFT code holds a lanthanide's 4f shell in the core, it uses pslibrary's PAW files with an added f projector. That projector was set by agreement with VASP, so a repeat in VASP isn't wholly independent. "}, "run_times": ["melt and quench of 2 cells with the learned potential PET-MAD, 64 runs (170 atoms): 2,519 to 5,143 s each on 4 vCPUs (AMD EPYC, Intel Xeon).", "r²SCAN relaxation in our DFT code, 127 runs (170 atoms): 147 to 1,183 s each on 16 vCPUs (AMD EPYC, Intel Xeon).", "HSE06 single point in our DFT code, 4 runs (170 atoms): 701 to 963 s each on 16 vCPUs (Intel Xeon).", "r²SCAN relaxation in our DFT code (170 atoms): 905 s on 16 vCPUs (Intel Xeon)."]}